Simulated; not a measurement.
{"formula": "HfCuZn", "space_group": "P-62m", "property": "relaxed structure and formation energy", "method": {"name": "r²SCAN", "program": "dft", "known_error": "On alloys and other crystals with few anions or none in our tests, it missed measured formation enthalpies by 0.05 eV per atom and volumes by 1.5% on average. Its competing phases and elements may have used any of our builds. Put on one zero, their energies agreed within 0.13 meV per atom in nine of ten, but about one magnetic run in fifty ended in another state."}, "notes": ["DFT took every step of the relaxation. No distortion of lower symmetry was looked for, except any that an order of spins or orbitals brings, so the crystal may be unstable against one.", "The values with spin–orbit coupling rest on a further run, with no atom moved. All the others leave it out.", "The hull is built from a list of measured and predicted phases of these elements, in the same method. Most of those were relaxed by a learned potential and then loosely by DFT, which in a few left the potential's cell as it was.", "In our tests the cohesive energies of 22 transition metals missed by 0.4 eV per atom on average, and a compound carries its elements' errors in proportion.", "The states at the Fermi level are averaged over about 0.1 eV.", "A label such as Cu1 counts that element's sites, in the structure's order.", "The formation energy is relative to hcp Hf, fcc Cu and hcp Zn.", "Our list of phases has no other structure of this formula, so none was compared."], "caution": "Some of these results are doubtful; see the notes after them.", "values": {"formation_energy_eV_per_atom": -0.256, "energy_above_hull_meV_per_atom": 0, "cohesive_energy_eV_per_atom": 4.17, "band_gap_eV": 0.0, "states_at_fermi_level_per_eV_per_atom": 0.49, "unenhanced_sommerfeld_coefficient_mJ_per_K2_per_mol_of_atoms": 1.16, "density_g_per_cm3": 10.9, "volume_Å3_per_atom": 15.61, "magnetic_order": "none", "formation_energy_with_spin_orbit_eV_per_atom": -0.257, "band_gap_with_spin_orbit_eV": 0.0, "states_at_fermi_level_with_spin_orbit_per_eV_per_atom": 0.5, "dimensions_of_bonding": 3, "is_polar": false, "nearest_neighbours_Å": {"Cu–Zn": 2.48, "Hf–Cu": 2.71}, "neighbours": {"Hf": "5 Cu (4 at 2.71 and 1 at 2.77 Å), 6 Zn (2 at 2.88 and 4 at 3.01 Å) and 6 Hf (4 at 3.53 and 2 at 3.56 Å)", "Cu1": "6 Zn at 2.48 Å and 3 Hf at 2.77 Å", "Cu2": "3 Zn at 2.56 Å and 6 Hf at 2.71 Å", "Zn": "4 Cu (2 at 2.48 and 2 at 2.56 Å), 6 Hf (2 at 2.88 and 4 at 3.01 Å) and 2 Zn at 2.98 Å"}, "shortest_distances_of_other_pairs_Å": {"Cu–Cu": 3.56}, "lowest_mixture_of_other_formulas": [{"formula": "HfZn2", "space_group": "Fd-3m", "share_of_atoms": 0.389, "formation_energy_eV_per_atom": -0.288, "structure_is_from": "the Materials Project"}, {"formula": "Hf7Cu10", "space_group": "Cmce", "share_of_atoms": 0.315, "formation_energy_eV_per_atom": -0.19, "structure_is_from": "the Materials Project"}, {"formula": "HfCu2Zn", "space_group": "Fm-3m", "share_of_atoms": 0.296, "formation_energy_eV_per_atom": -0.215, "structure_is_from": "the Materials Project"}], "energy_above_that_mixture_meV_per_atom": -21}, "structure": {"cell": {"a": 6.749, "c": 3.56}, "sites": [["Hf", "3f", 0.4105, 0, 0], ["Cu", "1a", 0, 0, 0], ["Cu", "2d", "1/3", "2/3", 0.5], ["Zn", "3g", 0.745, 0, 0.5]], "relaxed_in": "r²SCAN", "before_relaxation": {"source": "a calculated one from the Alexandria database", "space_group": "P-62m", "cell": {"a": 6.827, "c": 3.573}, "sites": [["Hf", "3f", 0.4087, 0, 0], ["Cu", "1a", 0, 0, 0], ["Cu", "2d", "1/3", "2/3", 0.5], ["Zn", "3g", 0.7424, 0, 0.5]]}}, "notes_on_the_results": {"notes": ["Started from a learned potential's guess instead, DFT relaxes the crystal into another form, which isn't clearly lower.", "The relaxed crystal is itself among the listed phases, one from Alexandria.", "No lower state came from starting with parallel or opposed spins."]}, "run_times": {"relaxation_and_ground_state": ["The learned potential PET-MAD, first guess at the structure, which DFT may not use (9 atoms): 14 s on 4 vCPUs (Intel Xeon).", "r²SCAN single point, 18 runs: from 12 s (9 atoms, 270 k-points, light settings) to 43 s (18 atoms, 135 k-points, spin-polarised, light settings) on 4 vCPUs, summing to 7.1 min.", "r²SCAN single point, 6 runs (18 atoms, spin-polarised, light settings): from 28 s to 35 s (both of those: 180 k-points) on 16 vCPUs (AMD EPYC), summing to 3.0 min.", "r²SCAN relaxation, 3 runs (9 atoms): from 18 s (128 k-points, 5 steps) to 61 s (396 k-points, 5 steps) on 4 vCPUs, summing to 2.0 min.", "r²SCAN single point with band energies (9 atoms, 396 k-points, bands at 148 k-points): 35 s on 4 vCPUs (AMD EPYC).", "r²SCAN single point with density of states (9 atoms, 200 k-points, 1,600-point k-mesh for the density of states): 23 s on 4 vCPUs (AMD EPYC).", "r²SCAN+SOC single point with density of states (9 atoms, 200 k-points, 1,600-point k-mesh for the density of states): 32 s on 16 vCPUs (AMD EPYC).", "Together these used 98 vCPU-minutes."]}}